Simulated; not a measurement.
{"formula": "ZnCo2O4", "space_group": "Fd-3m", "property": "relaxed structure and ground state", "method": {"name": "PBE0", "program": "dft", "in_general": "The crystal is relaxed with density functional theory in a plane-wave PAW code, using PBE0, a hybrid functional with a quarter of exact exchange, with spin. DFT starts from a learned potential's guess (PET-MAD or PET-OMat) where that lies near the starting structure, and from the starting structure too where the guess goes far. A few collinear magnetic orders are tried wherever a moment survives, and the relaxation keeps the starting symmetry unless such an order lowers it. All this is at 0 K, for perfectly ordered crystals, without zero-point energy, spin–orbit coupling, a Hubbard U or long-range dispersion forces. Here r²SCAN relaxes each crystal first and searches its magnetic orders. PBE0 then relaxes it again on a coarser k-mesh, and its energy is corrected to the usual mesh by the change that r²SCAN shows between the two. In HSE06, where we tested it, that leaves an error of about 2 meV per atom in an insulator, and up to 20 in a metal. Where both functionals give a crystal no moments and a gap of over 0.15 eV, and r²SCAN shows that the coarser mesh displaces its structure, that is corrected in the same way.", "caveats": ["Here k is in the reciprocal axes of the conventional cell. PBE0 is meant for wide gaps. In our tests, those that it put under 5 eV were 0.5 eV too wide on average, though ZnO's and AgCl's were a little too narrow.", "The hcp Co that was compared keeps the crystal's symmetry. In our tests in HSE06, a state of its d orbitals with lower symmetry lay up to 0.11 eV per atom below that, though still above fcc Co.", "If this gap lies between the filled and the empty d levels of Co, a hybrid may overstate it, since in pyrite HSE06 sets such levels over 1 eV farther apart than GW does (Zhang and Jiang, 2021, Front. Chem. 9, 747972)."]}, "notes": ["The hcp Co that was compared keeps the crystal's symmetry. In our tests in HSE06, a state of its d orbitals with lower symmetry lay up to 0.11 eV per atom below that, though still above fcc Co."], "structure": {"origin_choice": 2, "cell": {"a": 8.052}, "sites": [["Zn", "8a", 0.125, 0.125, 0.125], ["Co", "16d", 0.5, 0.5, 0.5], ["O", "32e", 0.2646, 0.2646, 0.2646]], "relaxed_in": "PBE0", "starting_structure": "a calculated one from the Materials Project", "before_relaxation": {"space_group": "Fd-3m", "origin_choice": 2, "cell": {"a": 8.067}, "sites": [["Zn", "8a", 0.125, 0.125, 0.125], ["Co", "16d", 0.5, 0.5, 0.5], ["O", "32e", 0.2641, 0.2641, 0.2641]]}}, "values": {"volume_Å3_per_atom": 9.32, "density_g_per_cm3": 6.29, "formation_energy_eV_per_atom": -1.483, "band_gap_eV": 4.8, "least_direct_gap_eV": 4.84, "magnetic_order": "none"}, "notes_on_the_results": {"notes": ["Relaxed ZnCo₂O₄: space group Fd-3m, 14 atoms in the primitive cell, 9.32 Å³ per atom, 6.29 g/cm³", "Neighbours: Zn has 4 O at 1.95 Å [ZnO₄ tetrahedron]. Co has 6 O at 1.90 Å [CoO₆ octahedron, angles 83 to 97°]. O has 3 Co at 1.90 Å and 1 Zn at 1.95 Å. The shortest Co–Co distance is 2.85 Å, Zn–Co 3.34 Å and Zn–Zn 3.49 Å.", "Formation energy: −1.483 eV per atom, from hcp Zn (space group P6_3/mmc), ferromagnetic fcc Co (space group Fm-3m; PBE0 puts this form 130 meV per atom lower than hcp Co) and O₂ molecules.", "Magnetism: no moments. No lower state with moments came from a search in r²SCAN, or from a start with high spins in PBE0.", "r²SCAN had relaxed the crystal to 9.35 Å³ per atom.", "Band gap (PBE0): 4.80 eV, indirect, from a point near k = (0.5, 0.5, 0) to a point near k = (0.97, 0, 0). The least direct gap is 4.84 eV, at a point near k = (0.97, 0, 0). If this gap lies between the filled and the empty d levels of Co, a hybrid may overstate it, since in pyrite HSE06 sets such levels over 1 eV farther apart than GW does (Zhang and Jiang, 2021, Front. Chem. 9, 747972). On this structure r²SCAN's gap is 1.66 eV, from a point near k = (1, 0.11, 0.11) to a point near k = (0.89, 0, 0), and its least direct gap is 1.67 eV. Here k is in the reciprocal axes of the conventional cell. PBE0 is meant for wide gaps. In our tests, those that it put under 5 eV were 0.5 eV too wide on average, though ZnO's and AgCl's were a little too narrow."]}, "run_times": {"this_calculation": ["r²SCAN single point, 10 runs: from 3 s (14 atoms, 4×4×4 k-mesh, light settings) to 24 s (28 atoms, 64 k-points, spin-polarised, light settings) on 4 vCPUs (AMD EPYC), summing to 99 s.", "r²SCAN relaxation (14 atoms, 4×4×4 k-mesh, 4 steps): 5 s on 4 vCPUs (AMD EPYC).", "PBE0 single point, 2 runs (14 atoms, 4×4×4 k-mesh): 19 s and 28 s (spin-polarised) on 16 vCPUs (AMD EPYC).", "PBEsol+U single point (14 atoms, 3×3×3 k-mesh, spin-polarised): 2 s on 4 vCPUs (AMD EPYC).", "PBEsol+U search for the lowest filling of the orbitals (14 atoms, 3×3×3 k-mesh, spin-polarised, light settings): 72 s on 4 vCPUs (Intel Xeon).", "PBEsol+U single point, 3 runs (14 atoms, 3×3×3 k-mesh, spin-polarised): 3 to 7 s each on 4 vCPUs, summing to 14 s.", "PBE0 single point, with its SCF unconverged (14 atoms, 4×4×4 k-mesh, spin-polarised): 27 s on 16 vCPUs (Intel Xeon).", "PBE0 single point (14 atoms, 4×4×4 k-mesh, spin-polarised): 2.4 min on 16 vCPUs (AMD EPYC).", "PBE0 relaxation (14 atoms, 4×4×4 k-mesh, 6 steps): 50 s on 16 vCPUs (Intel Xeon).", "r²SCAN single point with band energies, 3 runs (14 atoms, 4×4×4 k-mesh): from 3 s (bands at 7 k-points) to 5 s (bands at 34 k-points) on 4 vCPUs (AMD EPYC), summing to 12 s.", "PBE0 single point with band energies, 2 runs (14 atoms, 4×4×4 k-mesh): 17 s (bands at 3 k-points) and 34 s (bands at 1 k-point) on 16 vCPUs.", "Together these used 98 vCPU-minutes."]}}